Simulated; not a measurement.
{"formula": "Ga2AlTe3", "space_group": "C2/m", "property": "Bader charges", "method": {"name": "r²SCAN+rVV10, with Bader's analysis of the density", "program": "our DFT code", "known_error": "In our tests on over 100 crystals, our DFT code's and VASP's mean charges of an element differed by 0.01 e in the median, and by about 0.3 e at most, in perchlorates, where our DFT code's match a calculation with all the electrons."}, "notes": ["Sites are numbered by element in the order of the structure's list, and are given only where an element's atoms differ by 0.05 e or more.", "A Bader charge is not an oxidation state: in a salt it's usually smaller, and in an alloy it also counts how the atoms share the space.", "Our own script averages the atoms' charges, and gives any maximum of the density on a bond between two like atoms of a non-metal or metalloid to those atoms.", "The values leave out spin–orbit coupling.", "The remaining notes are on the crystal's structure and ground state.", "The gap in r²SCAN+rVV10 is typically 20 to 30% too narrow, by our tests."], "structure": {"cell": {"a": 17.788, "b": 4.083, "c": 10.621, "beta": 106.38}, "sites": [["Ga", "4i", 0.0637, 0, 0.081], ["Ga", "4i", 0.2614, 0, 0.6909], ["Al", "4i", 0.3658, 0, 0.5793], ["Te", "4i", 0.0401, 0, 0.3223], ["Te", "4i", 0.3384, 0, 0.3226], ["Te", "4i", 0.345, 0, 0.9446]], "relaxed_in": "r²SCAN+rVV10", "starting_structure": "a calculated one from the Open Quantum Materials Database"}, "values": {"mean_charges_e": {"Ga": 0.26, "Al": 1.87, "Te": -0.79}, "charges_of_unlike_sites_e": {"Ga1": 0.49, "Ga2": 0.02, "Te1": -1.07, "Te2": -0.81, "Te3": -0.5}, "mean_basin_volumes_Å3": {"Ga": 21.3, "Al": 9.2, "Te": 44.4}}, "ground_state": {"method": "r²SCAN+rVV10", "program": "our DFT code", "energy_above_hull_meV_per_atom": 0, "magnetic_order": "none"}, "run_times": {"this_property": ["Our DFT code, r²SCAN+rVV10 single point with Bader charges (12 atoms, 120 k-points): 16 s on 16 vCPUs (AMD EPYC)."]}}